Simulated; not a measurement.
{"formula": "Cs2Ag2ThSe4", "space_group": "C2/m", "property": "refractive index and optical absorption", "method": {"name": "r²SCAN+rVV10 by independent particles, moved to HSE06's gap, without excitons, local fields, phonons or spin–orbit coupling", "program": "dft", "known_error": "In our tests on 54 crystals with direct gaps over 1.2 eV, it missed the refractive index measured below the gap by 3% on average, while Abbe numbers were about a quarter too high, and absorption near the edge was often only half the measured."}, "notes": ["The onsets share the error of HSE06's gap. In our tests on 80 compounds of Cu or Ag, HSE06 missed the measured gap by 0.35 eV on average, and was usually too narrow.", "The remaining notes are on the crystal's structure and ground state.", "r²SCAN+rVV10 puts Cu's and Ag's filled d levels too high, so such a compound's gap is typically 0.6 to 1.1 eV too narrow, and can close."], "caution": "Some of these results are doubtful; see the notes after them.", "values": {"refractive_index_at_long_wavelengths": 2.41, "electronic_permittivity": 5.81, "refractive_index_at_589_nm": 2.61, "refractive_index_at_589_nm_by_polarisation": {"perpendicular to the ab plane": 2.48, "along b": 2.64, "along a": 2.7}, "birefringence_at_long_wavelengths": 0.142, "birefringence_at_589_nm": 0.224, "abbe_number": null, "onset_of_direct_absorption_at_1_per_μm_eV": 2.47, "onset_above_band_gap_eV": 0.54, "onset_of_direct_absorption_at_10_per_μm_eV": 3.37, "direct_absorption_at_589_nm_per_μm": 0.023, "efficiency_of_an_ideal_solar_cell_0.5_μm_thick_by_direct_absorption_percent": 9.7}, "structure": {"cell": {"a": 15.749, "b": 4.342, "c": 8.445, "beta": 108.78}, "sites": [["Cs", "4i", 0.1367, 0, 0.5685], ["Ag", "4i", 0.3174, 0, 0.0152], ["Th", "2a", 0, 0, 0], ["Se", "4i", 0.192, 0, 0.1809], ["Se", "4i", 0.4856, 0, 0.2271]], "relaxed_in": "r²SCAN+rVV10", "starting_structure": "a calculated one from the Alexandria database"}, "ground_state": {"method": "r²SCAN+rVV10", "program": "dft", "energy_above_hull_meV_per_atom": 0, "magnetic_order": "none"}, "notes_on_the_results": {"notes": ["Every transition is moved up by 0.39 eV, which makes the least direct gap 1.93 eV, as in HSE06. That is also its band gap.", "The transition across r²SCAN+rVV10's least direct gap, at Γ, is weak: its Kane energy 2|p|²/m is 0.02 eV, as a mean over polarisations. The first transition at that point whose mean Kane energy is 1 eV or more lies 0.51 eV higher.", "Direct absorption that is under 1 per μm, but can still matter in a thick piece, begins at the least direct gap of 1.93 eV.", "Some polarisation reaches 1 per μm at 2.43 eV, and at 2.77 eV all of them do, a spread of 0.34 eV. The first polarisation lies at 15° from a and the last at 33° from c, 89° apart.", "Up to 9 eV, the mean ε₂, smoothed by 0.1 eV, has peaks of 8.3 at 4.1 eV and 6.4 at 7.1 eV.", "Light of 589 nm lies above the direct gap, so the index there is the real part of a complex one, which we haven't tested and which can change fast with the wavelength. The mean index rises by 0.2149 from 656 to 486 nm, for an Abbe number of 7.5, which doesn't count, since the crystal absorbs at or near those wavelengths.", "Sunlight (AM1.5G) offers 16.3 mA/cm² above the band gap of 1.93 eV, of which a film 500 nm thick on a mirror, with no reflection at its front, absorbs 6.6. With only the radiative loss of a perfect absorber with that gap, a film's efficiency would be 9.7%."]}, "run_times": {"this_property": ["HSE06 single point with band energies (9 atoms, 36 k-points, bands at 2 k-points): 43 s on 16 vCPUs (Intel Xeon).", "r²SCAN+rVV10 single point with independent-particle optics (9 atoms, 80 k-points, 127 bands, k·p interpolation between the k-points): 1.9 min on 4 vCPUs (Intel Xeon).", "r²SCAN+rVV10 single point with independent-particle optics (9 atoms, 80 k-points, 1 k-point for the optics, 30 empty bands): 59 s on 4 vCPUs (Intel Xeon).", "Together these used 23 vCPU-minutes."]}}